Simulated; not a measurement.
{"formula": "CaLa", "space_group": "P4/nmm", "property": "relaxed structure and formation energy", "method": {"name": "r²SCAN", "program": "dft", "known_error": "On alloys and other crystals with few anions or none in our tests, it missed measured formation enthalpies by 0.05 eV per atom and volumes by 1.5% on average. Its competing phases and elements may have used any of our builds. Put on one zero, their energies agreed within 0.13 meV per atom in nine of ten, but about one magnetic run in fifty ended in another state."}, "notes": ["A learned potential took the relaxation's first steps, and DFT finished it. No distortion of lower symmetry was looked for, except any that an order of spins or orbitals brings, so the crystal may be unstable against one.", "The hull is built from a list of measured and predicted phases of these elements, in the same method. Most of those were relaxed by a learned potential and then loosely by DFT, which in a few left the potential's cell as it was.", "The states at the Fermi level are averaged over about 0.1 eV.", "The formation energy is relative to fcc Ca and double hcp La."], "caution": "Some of these results are doubtful; see the notes after them.", "values": {"formation_energy_eV_per_atom": 0.014, "energy_above_hull_meV_per_atom": 14, "cohesive_energy_eV_per_atom": 2.99, "band_gap_eV": 0.0, "states_at_fermi_level_per_eV_per_atom": 1.02, "unenhanced_sommerfeld_coefficient_mJ_per_K2_per_mol_of_atoms": 2.41, "density_g_per_cm3": 3.62, "volume_Å3_per_atom": 41.08, "magnetic_order": "antiferromagnetic", "kind_of_order_is_decided_in_this_method": true, "net_moment_μB_per_formula_unit": 0.0, "dimensions_of_bonding": 3, "is_polar": false, "nearest_neighbours_Å": {"La–La": 3.71, "Ca–Ca": 3.84}, "neighbours": {"Ca": "8 Ca (4 at 3.84 and 4 at 4.00 Å) and 4 La at 3.93 Å [cuboctahedron]", "La": "8 La (4 at 3.71 and 4 at 3.84 Å) and 4 Ca at 3.93 Å [cuboctahedron]"}, "lowest_mixture_of_other_formulas": [{"formula": "Ca", "share_of_atoms": 0.5}, {"formula": "La", "share_of_atoms": 0.5}], "energy_above_that_mixture_meV_per_atom": 14}, "structure": {"origin_choice": 2, "cell": {"a": 3.839, "c": 11.152}, "sites": [["Ca", "2c", 0.25, 0.25, 0.1319], ["La", "2c", 0.25, 0.25, 0.6132]], "relaxed_in": "r²SCAN", "before_relaxation": {"source": "a calculated one from the Alexandria database", "space_group": "P4/nmm", "origin_choice": 2, "cell": {"a": 3.797, "c": 10.966}, "sites": [["Ca", "2c", 0.25, 0.25, 0.1312], ["La", "2c", 0.25, 0.25, 0.6115]]}}, "notes_on_the_results": {"notes": ["Learned potentials relaxed some other structures of this formula and put them higher, and DFT didn't calculate them, so one may still be lower. The nearest are in space groups P-6m2 and Pm-3m, and are estimated to lie about 40 and 70 meV per atom higher.", "The relaxed crystal is itself among the listed phases, one from Alexandria.", "DFT often gives a metal weak moments that the real one lacks, so this one's may not be real."]}, "run_times": {"relaxation_and_ground_state": ["The learned potential PET-MAD, first guess at the structure, which DFT may not use (4 atoms): 15 s on 4 vCPUs (AMD EPYC).", "r²SCAN single point, 9 runs: from 7 s (4 atoms, 196 k-points, light settings) to 32 s (8 atoms, 98 k-points, spin-polarised, light settings) on 4 vCPUs (AMD EPYC), summing to 2.7 min.", "r²SCAN single point, 2 runs (8 atoms, 128 k-points, spin-polarised, light settings): 13 to 16 s each on 16 vCPUs (AMD EPYC).", "r²SCAN relaxation (4 atoms, 256 k-points, spin-polarised, 7 steps): 57 s on 4 vCPUs (AMD EPYC).", "r²SCAN relaxation, 5 runs (spin-polarised): from 29 s (8 atoms, 120 k-points, 4 steps) to 3.5 min (8 atoms, 768 k-points, 4 steps) on 16 vCPUs (AMD EPYC), summing to 5.9 min.", "r²SCAN single point with band energies (8 atoms, 768 k-points, bands at 170 k-points, spin-polarised): 91 s on 16 vCPUs (AMD EPYC).", "Together these used 2.4 vCPU-hours."]}}